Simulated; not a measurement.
{"formula": "Li2GeF6", "space_group": "P4_2/mnm", "property": "orbital make-up of the electronic states", "method": {"name": "r²SCAN, with Löwdin's projections of the states", "program": "our DFT code", "known_error": "In our tests on 61 crystals, our DFT code and VASP agreed within 0.05 eV on a centre and 1 point on a share nine times in ten, but another choice of orbitals often changes a share by 10 to 60% of itself, and typically moves a centre by 0.1 eV, or by 0.3 for an early metal's d and 0.7 for a metal's p."}, "notes": ["Our DFT code projects the states on free atoms' orbitals, made orthogonal by Löwdin's method, and our own script averages over energy, so counts and shares are approximate.", "A shell's centre is the mean energy of the middle 80% of its filled states, over all its element's atoms, and its marks are the means around their 10% and 90% points. Its count includes its share of the bonds, so a formally empty shell has one too.", "What a shell has below the lowest energy that is counted, as in the 2s bands of N, O and F, is left out, so its count can be short.", "Energies are from the valence-band top, and states are counted down to −12 eV, or −17 for Ge 4s. A shell may have gaps between its marks, so its centre is a mean and needn't be a level. Weight in a distant band can pull a mark far out, and the centre too.", "The shares of the highest filled and the lowest empty state are means over any states that are degenerate with them. Those within 0.3 eV can differ, since a flatter band nearby can outweigh that state.", "The remaining notes are on the crystal's structure and ground state.", "The gap of a halide in r²SCAN is typically 25 to 35% too narrow, by our tests."], "caution": "Some of these results are doubtful; see the notes after them.", "values": {"filled_shells": {"Ge 4s": {"electrons_per_atom": 0.5, "centre_eV": -6.61, "lower_mark_eV": -6.7, "upper_mark_eV": -6.5}, "Ge 4p": {"electrons_per_atom": 0.7, "centre_eV": -3.89, "lower_mark_eV": -4.2, "upper_mark_eV": -2.9}, "F 2p": {"electrons_per_atom": 5.6, "centre_eV": -1.76, "lower_mark_eV": -4.2, "upper_mark_eV": -0.5}}, "shares_within_0.3_eV_of_the_valence_band_top_percent": {"F 2p": 100}, "shares_within_0.3_eV_of_the_conduction_band_bottom_percent": {"Ge 4s": 35, "F 2p": 20, "the rest": 45}, "shares_of_the_highest_filled_state_percent": {"F 2p": 100}, "shares_of_the_lowest_empty_state_percent": {"Ge 4s": 33, "F 2p": 18, "the rest": 50}}, "structure": {"cell": {"a": 4.558, "c": 8.756}, "sites": [["Li", "4e", 0, 0, 0.3384], ["Ge", "2a", 0, 0, 0], ["F", "4f", 0.2805, 0.2805, 0], ["F", "8j", 0.3096, 0.3096, 0.3493]], "relaxed_in": "r²SCAN", "starting_structure": "a calculated one from the Materials Project"}, "ground_state": {"method": "r²SCAN", "program": "our DFT code", "energy_above_hull_meV_per_atom": 0, "magnetic_order": "none"}, "notes_on_the_results": {"notes": ["The rest of the states lies in shells that aren't named, such as most elements' outer s, or in no orbital, as between the atoms. At the conduction-band bottom it is so large that the named shells are a poor description. Most metals' empty p shells aren't projected on, so their neighbours' counts and shares take in part of that weight."]}, "run_times": {"this_property": ["Our DFT code, r²SCAN single point with density of states (18 atoms, 108 k-points, 1,008-point k-mesh for the density of states): 8 s on 16 vCPUs (AMD EPYC)."]}}